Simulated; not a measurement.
{"formula": "Mg5ZnO6", "space_group": "C2/m", "property": "point defect", "of": {"defect": "Al on Zn's site"}, "method": {"name": "HSE06 supercell at one k-point, with the atoms held where r²SCAN left them after a search in PBEsol, and corrected for its size", "program": "VASP 6.6.1, with our DFT code for the band gap and the permittivities, and pydefect 0.10.1 for the correction"}, "notes": ["Charges from +1 to −1 were calculated, in a supercell of 96 atoms whose images lie 10.3 Å apart. There, at one mean-value k-point, away from Γ, VASP relaxed ten defect structures with PBEsol, and then, with r²SCAN, the best at each charge that the defect held. A relaxation stops, often at its first step in the second functional, once it is predicted to gain under 4 meV more in the first or 8 meV in the second, and that gain is counted. One that runs out of steps may have up to 50 meV left. The size correction (after Kumagai and Oba) uses a static permittivity of 11.3 to 11.4 by axis.", "Only the nearest neighbours are listed, so longer bonds may be left out.", "The remaining notes are on the crystal's structure and ground state.", "The gap in r²SCAN is typically 20 to 30% too narrow, by our tests."], "caution": "Some of these results are doubtful; see the notes after them.", "values": {"host_band_gap_eV": 5.5, "stable_charges": [1, 0], "transition_levels": [{"charges": "+1/0", "above_valence_band_eV": 5.46, "below_conduction_band_eV": 0.04, "kind": "shallow donor"}]}, "structure": {"cell": {"a": 5.164, "b": 8.94, "c": 5.163, "beta": 109.51}, "sites": [["Mg", "2a", 0, 0, 0], ["Mg", "4g", 0, 0.3346, 0], ["Mg", "4h", 0, 0.1669, 0.5], ["Zn", "2d", 0, 0.5, 0.5], ["O", "4i", 0.2467, 0, 0.7535], ["O", "8j", 0.2472, 0.1687, 0.2479]], "relaxed_in": "r²SCAN", "starting_structure": "a calculated one from the Alexandria database"}, "ground_state": {"method": "r²SCAN", "program": "our DFT code", "energy_above_hull_meV_per_atom": 15, "magnetic_order": "none"}, "notes_on_the_results": {"notes": ["VASP then ran HSE06 on two of the defect's structures and on the perfect cell, with the atoms held. Those are the states that were stable in r²SCAN or might become so, and the hybrid hasn't tested any other charge. The valence-band top is the perfect cell's highest level, moved by r²SCAN's step from its k-point to the true top, and the gap of 5.5 eV is HSE06's by our DFT code.", "As the Fermi level rises through the gap, the defect's charge goes from +1 to 0. (+1/0) is shallow: no deeper state of its electron was found, and a hydrogen-like model with a calculated band mass of 0.35 free-electron masses binds it by roughly 0.037 eV. No negative state was found to be stable in the gap.", "Counting from the valence-band top, the study from r²SCAN's energies, in the same gap, has (+1/0) shallow, about 0.037 eV from the conduction-band bottom by a hydrogen-like model.", "At a charge of +1, it has 6 O at 1.98 Å, where Zn had 6 O at 2.13 Å.", "In HSE06 some of the charge is in a band at a charge of 0, so that state is left out.", "At a charge of −1 the extra electrons spread widely from each of the search's usual starting structures that settled in PBEsol, whose conduction band lies too low. So four distorted starting structures were relaxed again at a k-point where that band lies 1.03 eV higher. None gave a settled structure with those electrons localised in the gap. A DX centre isn't ruled out.", "These further numbers aren't settled. A state at a charge of 0 isn't counted, since some of the charge is in a band. If it is counted, then by HSE06's own states, at +1 and 0, (+1/0) lies 0.32 eV inside the conduction band. The energy of so spread an electron depends on the cell. At its one k-point, the perfect crystal's lowest empty level lies 0.64 eV above the conduction-band bottom, and the electron gains up to 0.15 eV by exchange with itself.", "A shallow level's depth isn't the hybrid's own, since the model takes its mass and permittivity from the study in r²SCAN. HSE06 often makes so wide a gap too narrow, by a few tenths of an eV or, in the widest, by over 2 eV, so levels may lie further from one edge or both than is given, and one just inside the true gap may be missed."], "on_the_method": {"known_error": "Twenty donors' levels were 0.13 eV from measured ones on average, but the eight deeper than 0.1 eV were 0.3 off and the worst 1.2."}}, "run_times": {"this_property": ["Our DFT code, r²SCAN single point (12 atoms, 84 k-points): 6 s on 4 vCPUs (AMD EPYC).", "Our DFT code, HSE06 single point with band energies (12 atoms, 60 k-points, bands at 2 k-points): 35 s on 16 vCPUs (AMD EPYC).", "Our DFT code, r²SCAN single point with band energies (12 atoms, 192 k-points, bands at 4 k-points): 11 s on 4 vCPUs (AMD EPYC).", "Our DFT code, r²SCAN DFPT Γ-point phonons, permittivity and Born charges with their ground state (12 atoms, 84 k-points, further k-points of its own for the field's response): 22 s on 16 vCPUs (AMD EPYC).", "pydefect, finite-size charge corrections, 10 runs: 2 to 3 s each on 4 vCPUs, summing to 21 s.", "Its runs, timed or not, include those on the perfect crystal, and the semilocal search for the defect's structures."]}}